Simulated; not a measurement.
{"formula": "Rb2La2TiS6", "space_group": "C2/m", "property": "band gap", "method": {"name": "HSE06, without phonons or spin–orbit coupling, but for the values that name the coupling", "program": "dft", "known_error": "In our tests on 150 semiconductors to which it gave 1 to 4 eV, HSE06 missed the measured gap by 0.3 eV on average, and was up to about 1 eV too narrow in ionic ones."}, "notes": ["Coordinates of k are in the reciprocal axes of the conventional cell."], "values": {"band_gap_eV": 2.54, "gap_type": "indirect", "valence_top_at": "Γ", "conduction_bottom_at": "zone-boundary point k = (0, 1, 0)", "least_direct_gap_eV": 2.64, "least_direct_gap_at": "zone-boundary point k = (0, 1, 0)", "band_gap_with_spin_orbit_eV": 2.51}, "structure": {"cell": {"a": 7.063, "b": 11.981, "c": 8.046, "beta": 107.51}, "sites": [["Rb", "4g", 0, 0.1736, 0], ["La", "4h", 0, 0.3341, 0.5], ["Ti", "2c", 0, 0, 0.5], ["S", "4i", 0.2227, 0, 0.3141], ["S", "8j", 0.2118, 0.1472, 0.6875]], "relaxed_in": "r²SCAN+rVV10", "starting_structure": "a calculated one from the Alexandria database"}, "ground_state": {"method": "r²SCAN+rVV10", "program": "dft", "energy_above_hull_meV_per_atom": 106, "band_gap_eV": 1.83, "magnetic_order": "none"}, "notes_on_the_results": {"notes": ["The gap with spin–orbit coupling is HSE06's, less the 0.03 eV that the coupling takes from the gap in r²SCAN on this structure."]}, "run_times": {"this_property": ["HSE06 single point with band energies (11 atoms, 30 k-points, bands at 5 k-points): 22 s on 16 vCPUs (Intel Xeon).", "r²SCAN single point, 2 runs (11 atoms): 14 s (30 k-points) and 29 s (135 k-points) on 4 vCPUs (Intel Xeon).", "r²SCAN single point with band energies (11 atoms, 30 k-points, bands at 77 k-points): 8 s on 16 vCPUs (Intel Xeon).", "r²SCAN single point with band energies (11 atoms, 30 k-points, bands at 10 k-points): 18 s on 4 vCPUs (Intel Xeon).", "r²SCAN+SOC single point with band energies (11 atoms, 30 k-points, with a search for the band edges over many further k-points): 22 s on 16 vCPUs (Intel Xeon).", "Together these used 18 vCPU-minutes.", "Of these, the runs added for a study of the band edges with spin–orbit coupling (methods run: r²SCAN, r²SCAN+SOC) used 12 vCPU-minutes.", "A calculation may also rest on runs that weren't added for it."]}}